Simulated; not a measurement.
{"fragment": "Cl", "formula": "Cl", "covered_by": "Me-amd*, 5 in the cell, or 3.2 a nm²", "abbreviations": {"Me-amd": "N,N'-dimethylacetamidinate, C4H9N2"}, "face": "CoSi(100)", "about": "Part of a network of reactions for the thermal atomic layer deposition of CoSi on itself. The slab was cut from the crystal at rev-vdW-DF2's lattice (a = 4.419 Å), and is 7.5 Å thick, with its lowest 50% of atoms held and Co and Si outermost. In rev-vdW-DF2 it had the lowest surface energy, by only 1 to 3%, of 29 endings of 6 low-index faces that aren't polar, each in its smallest cell, at chemical potentials midway between those of the film's equilibria with its two neighbouring solids. In rev-vdW-DF2's tests of this slab with Cl, CO and an adatom, a finer k-mesh than the energies' moved an energy of adsorption by up to 0.008 eV (0.5%), a wider cell (where the site was the same) by 0.005 eV (0.3%), and more held layers by 0.01 eV (0.7%), where the percentages are of those energies' mean size. The clean slab has no moment in rev-vdW-DF2, but r²SCAN+rVV10 has a magnetic state that is 20 meV an atom lower, which isn't used.", "method": "Plane-wave PAW DFT in our DFT code. rev-vdW-DF2 made the structures and vibrations, from starts that learned potentials proposed, and r²SCAN+rVV10, optB88-vdW and RPBE are single points on those structures. optB88-vdW is close kin to rev-vdW-DF2, so their agreement shows little. RPBE has no dispersion, so it binds large fragments too weakly, to the slab and to each other. A star marks what is adsorbed. Energies are electronic, with no zero-point energy unless they say so. PET-MAD ran with D3 dispersion. The slab is Co64Si64, with its lowest 64 atoms held, in a cell of 1.56 nm² by 25 Å, with a dipole correction. Its k-mesh is 2×2 shifted for structures and 2×2 shifted for energies, which are extrapolated from a Gaussian smearing of 0.2 eV. Each energy had a search for lower electronic states. rev-vdW-DF2's also tested for a magnet, and the other methods have spin only where it found one. In a bond or a structure the slab's atoms are marked (s) and the layer's (l), and z is from the slab's highest atom under the layer alone. Atoms count as bonded within 1.22 times the sum of their covalent radii plus 0.1 Å, and hollows of different stacking aren't told apart. Wavenumbers are with the slab held still, so by the reduced mass the stretch of a bond to one of its atoms is too low, by up to about half where that atom is much the lighter. The layer is held still too, so the stretch of a heavy atom's bond to one of its light atoms can be several times too low. The layer's copies are spectators, and whatever the equation names is added to them. Every structure has that same count, which stay whole on the slab but are arranged anew, and its energy is taken against the layer alone, as its own search arranged it, which needn't be the lowest way. What is added can squeeze the spectators into the rest of a small cell, which can cost more than on a wide face at this coverage. Only a metal atom that is added, bare or in a complex, may bond to spectators, and not if one of its ligands is their like. Any other bond to one counts as another species, and so as another step. Whether such a layer would form, or last at a process's temperature, isn't tested here.", "the_layer_alone_in_rev-vdW-DF2": {"copies_by_their_bonds": {"N to 1 Co; N to 1 Si": 5}}, "known_errors": ["Against 9 binding energies of H, O and small molecules on Ru, Rh and Ir, derived from measurements, the mean absolute error was 0.33 eV (29% of the mean size) in rev-vdW-DF2, 0.49 (43%) in r²SCAN+rVV10, 0.33 (29%) in optB88-vdW and 0.29 (25%) in RPBE. In rev-vdW-DF2, all of them were too strong. RPBE's error is mostly that of NH₃ and two alkanes, which it binds too weakly or not at all. In rev-vdW-DF2, 7 differences between them of over 0.2 eV (0.61 on average) were 25% off, and 100% had the right sign. So rev-vdW-DF2 missed our pass mark (0.2 eV and 25%, with differences under 50% off and 85% right in sign). Trends between faces are barely tested. No measured case had a halogen, a precursor or a large ligand, or was on Mo or a compound.", "That check is of clean faces. Among spectators only two values were checked, water's binding among O on Ru and CO's barrier to burning among O on Rh (with 0.44 of a layer, against the measured 0.5), and the mean absolute error was 0.18 eV (20% of the mean size) in rev-vdW-DF2, 0.33 (37%) in r²SCAN+rVV10, 0.18 (21%) in optB88-vdW and 0.27 (30%) in RPBE. These are too few for a pass.", "A lower arrangement may exist. A fragment that is no step's reactant has seldom had such a start.", "Of 161 random states and tops on covered faces, a search twice as long from another seed found one lower by over 0.1 eV for 29 (18%), by 1.12 eV at most, and only a higher one for 25. It found one for 1 of the 2 that had none.", "In 14 random cases with no spin in the narrower cells, VASP's r²SCAN+rVV10 gave the saddles' heights over their two ends within 0.008 eV of this program's on average (1.0% of their mean size), and 0.04 eV at worst."], "search": "The learned potential PET-MAD relaxed 72 starts, and then 32 changes to the lowest. Another learned potential relaxed the lowest again. DFT relaxed 4 of the proposed structures.", "reaction": "Cl(g) → Cl*", "its_energy_eV": {"covered": {"rev-vdW-DF2": -3.63, "r²SCAN+rVV10": -3.76, "optB88-vdW": -3.66, "RPBE": -2.84, "range": "0.92 eV, 26% of their mean size (0.13 eV without RPBE)", "signs": "agree"}, "clean": {"rev-vdW-DF2": -3.45, "r²SCAN+rVV10": -3.55, "optB88-vdW": -3.41, "RPBE": -3.01}}, "rise_from_the_clean_face_eV": {"rev-vdW-DF2": -0.18, "r²SCAN+rVV10": -0.21, "optB88-vdW": -0.25, "RPBE": 0.17, "range": "0.42 eV, 207% of their mean size (0.07 eV without RPBE)", "signs": "differ, but only by RPBE's"}, "in_rev-vdW-DF2": {"bonded": "Cl to 1 Co", "bonded_on_the_clean_face": "Cl to 1 Co and 1 Si", "bonds_to_the_slab_Å": {"Cl1–Co(s)": [2.26]}, "bader_charge_e": -0.62, "work_function_eV": {"the_layer_alone": 2.55, "with_it": 2.85}, "wavenumbers_cm-1": "122 139 225", "to_the_nearest_spectators_Å": ["Cl1–H(l) 2.42", "Cl1–H(l) 2.62", "Cl1–H(l) 2.63"], "structure_Å": "Cl1 0.00 0.00 2.15; Co(s) -0.17 0.07 -0.11; H(l) -2.03 -1.20 2.71; H(l) 1.38 2.22 1.94; H(l) 1.91 -1.61 2.98"}, "notes": ["Some of the clean face's values are from a cell of another width."], "run_times": ["a search for a fragment's layers with the learned potential PET-MAD (248 atoms): 10,028 s on 16 vCPUs (AMD EPYC).", "anneals by molecular dynamics, and relaxations with a learned potential, and not DFT (203 atoms): 44 s on one shared H100.", "relaxations with a learned potential, and not DFT, 2 runs (203 to 204 atoms): 2 s each on one shared H100.", "rev-vdW-DF2 relaxation of a slab in our DFT code, 9 runs (203 to 204 atoms): 170 to 829 s each on 16 vCPUs (AMD EPYC, Intel Xeon).", "rev-vdW-DF2 single point on a slab in our DFT code, with a search for lower electronic states, 6 runs (203 to 204 atoms): 104 to 2,764 s each on 16 vCPUs (AMD EPYC, Intel Xeon).", "a search for a fragment's poses with the learned potential PET-MAD (129 atoms): 189 s on 16 vCPUs (Intel Xeon).", "a search for a fragment's poses among spectators with the learned potential PET-MAD (204 atoms): 1,269 s on 16 vCPUs (AMD EPYC).", "r²SCAN+rVV10 single point on a slab in our DFT code, with a search for lower electronic states, 3 runs (203 to 204 atoms): 221 to 494 s each on 16 vCPUs (AMD EPYC, Intel Xeon).", "optB88-vdW single point on a slab in our DFT code, with a search for lower electronic states, 3 runs (203 to 204 atoms): 55 to 69 s each on 16 vCPUs (AMD EPYC).", "RPBE single point on a slab in our DFT code, with a search for lower electronic states, 3 runs (203 to 204 atoms): 40 to 49 s each on 16 vCPUs (AMD EPYC).", "rev-vdW-DF2 force constants of an adsorbate by finite differences in our DFT code (204 atoms): 187 s on 16 vCPUs (AMD EPYC)."]}